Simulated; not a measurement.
{"material": "Cu(001) on Si-ended Mo₃Si(110) (A15 structure)", "family": "metal films on silicides and a germanide", "design": {"metal": "Cu(001)", "substrate": "Mo3Si(110):Si"}, "interface": "Cu(001) on Si-ended Mo₃Si(110) (A15 structure)", "metal_structure": "fcc", "model": "A clean film on a clean face, at 0 K. It is strained to a common cell with at least six of its atoms to a layer, and never to a smaller one or a multiple of that, even where the two lattices match, so it usually meets the face at many different sites. The work of adhesion is the work to part them, or twice the metal's surface energy if that is less. The contact angle follows from it by the Young–Dupré equation.", "method": "r²SCAN+rVV10 with PAW at 450 eV, in the DFT code. The learned potential PET-MAD searched for the face's reconstruction and the film's placing, and DFT relaxed the lowest that it found, with the ceramic's lower half held and the film's outer layers rigid. There is no dipole correction. Each material's crystal and surface energy, and an insulator's band edges, were calculated once beforehand, and aren't among this design's timed runs.", "check_against_measurements": {"summary": "No measurement of wetting was found for these crystals, so the values are unchecked. On insulating oxides and halides, the same method's changes were 0.73 J/m² off, against 0.84 for predicting none.", "properties": {}}, "warnings": ["This face's ending names its highest atoms, or an ionic crystal's highest cation, which needn't make up its whole outer plane."], "work_of_adhesion_J_per_m2": 3.46, "work_to_part_J_per_m2": 3.46, "work_to_part_before_sides_relax_J_per_m2": 3.68, "work_to_part_by_PET_MAD_J_per_m2": 2.93, "given_back_as_sides_relax_J_per_m2": {"film": 0.14, "ceramic": 0.08}, "contact_angle_degrees": 45, "metal_surface_energy_J_per_m2": 2.02, "ceramic_surface_energy_mean_of_both_faces_J_per_m2": 3.19, "first_layer_above_highest_ceramic_atom_angstrom": 1.64, "first_layer_to_nearest_ceramic_atom": {"Cu–Mo": {"least_angstrom": 2.66, "mean_angstrom": 2.81, "film_atoms": 16, "film_atoms_near_the_least": 16, "near_means_within_angstrom": 0.35}, "Cu–Si": {"least_angstrom": 2.27, "mean_angstrom": 2.35, "film_atoms": 16, "film_atoms_near_the_least": 16, "near_means_within_angstrom": 0.35}}, "in_the_top_angstrom_of_a_cell_of_the_bare_face": "2 Si and 2 Mo", "area_angstrom2": 100.8, "film_principal_strains": [0.0266, -0.0321], "angle_as_laid_between_film_shortest_in_plane_bond_and_face_shortest_repeat_degrees": 0.0, "k_mesh": [5, 2, 1], "crystals": ["Mo₃Si is indexed in Pm-3n, with a = 4.874 Å, as DFT relaxed it. It started from the Crystallography Open Database's entry 1539541, which PET-MAD relaxed first."], "structure_relaxed_by_PET_MAD": {"cell_angstrom": [[0.0, 4.874, 0.0], [-20.679, 0.0, 0.0], [0.0, 0.0, 27.24]], "elements": ["Mo", "Mo", "Mo", "Mo", "Mo", "Mo", "Mo", "Mo", "Mo", "Mo", "Mo", "Mo", "Mo", "Mo", "Mo", "Mo", "Mo", "Mo", "Si", "Si", "Si", "Si", "Si", "Si", "Mo", "Mo", "Mo", "Mo", "Mo", "Mo", "Mo", "Mo", "Mo", "Mo", "Mo", "Mo", "Mo", "Mo", "Mo", "Mo", "Mo", "Mo", "Si", "Si", "Si", "Si", "Si", "Si", "Mo", "Mo", "Mo", "Mo", "Mo", "Mo", "Mo", "Mo", "Mo", "Mo", "Mo", "Mo", "Mo", "Mo", "Mo", "Mo", "Mo", "Mo", "Si", "Si", "Si", "Si", "Si", "Si", "Cu", "Cu", "Cu", "Cu", "Cu", "Cu", "Cu", "Cu", "Cu", "Cu", "Cu", "Cu", "Cu", "Cu", "Cu", "Cu", "Cu", "Cu", "Cu", "Cu", "Cu", "Cu", "Cu", "Cu", "Cu", "Cu", "Cu", "Cu", "Cu", "Cu", "Cu", "Cu", "Cu", "Cu", "Cu", "Cu", "Cu", "Cu", "Cu", "Cu", "Cu", "Cu", "Cu", "Cu", "Cu", "Cu", "Cu", "Cu", "Cu", "Cu", "Cu", "Cu", "Cu", "Cu", "Cu", "Cu", "Cu", "Cu", "Cu", "Cu", "Cu", "Cu", "Cu", "Cu"], "positions_angstrom": [[-2.799, 2.409, 5.5], [-9.692, 2.409, 5.5], [-16.585, 2.409, 5.5], [-0.647, 0.02, 5.501], [-7.54, 0.02, 5.501], [-14.433, 0.02, 5.501], [-5.171, 1.219, 6.388], [-12.064, 1.219, 6.388], [-18.957, 1.219, 6.388], [-5.169, 3.656, 6.397], [-12.062, 3.656, 6.397], [-18.955, 3.656, 6.397], [-0.917, 2.439, 6.957], [-7.81, 2.439, 6.957], [-14.703, 2.439, 6.957], [-2.529, 4.873, 6.958], [-9.422, 4.873, 6.958], [-16.315, 4.873, 6.958], [-0.007, 0.001, 8.002], [-6.9, 0.001, 8.002], [-13.793, 0.001, 8.002], [-3.439, 2.436, 8.001], [-10.332, 2.436, 8.001], [-17.225, 2.436, 8.001], [-6.081, 2.437, 8.815], [-12.974, 2.437, 8.815], [-19.867, 2.437, 8.815], [-4.259, 4.874, 8.815], [-11.152, 4.874, 8.815], [-18.045, 4.874, 8.815], [-1.723, 1.218, 9.665], [-8.616, 1.218, 9.665], [-15.509, 1.218, 9.665], [-1.723, 3.656, 9.665], [-8.616, 3.656, 9.665], [-15.509, 3.656, 9.665], [-4.343, 2.438, 10.576], [-11.218, 2.438, 10.538], [-18.118, 2.438, 10.575], [-6.008, 0.001, 10.579], [-12.908, 0.001, 10.539], [-19.784, 0.001, 10.576], [-3.442, 4.876, 11.43], [-10.331, 4.876, 11.386], [-17.213, 4.876, 11.45], [-6.909, 2.44, 11.452], [-13.792, 2.44, 11.388], [-20.68, 2.44, 11.43], [-2.516, 2.438, 12.265], [-9.424, 2.437, 12.273], [-16.273, 2.437, 12.266], [-0.93, 4.877, 12.267], [-7.852, 4.877, 12.267], [-14.701, 4.876, 12.274], [-5.181, 1.222, 13.122], [-12.062, 1.217, 13.019], [-18.942, 1.212, 13.12], [-5.182, 3.649, 13.123], [-12.063, 3.653, 13.019], [-18.945, 3.659, 13.12], [-0.66, 2.44, 14.058], [-7.715, 2.44, 14.143], [-14.403, 2.439, 14.021], [-2.783, 0.004, 14.062], [-9.726, 0.003, 14.021], [-16.412, 0.002, 14.143], [-0.186, 0.003, 14.673], [-7.015, 0.003, 14.591], [-13.719, 0.001, 14.655], [-3.255, 2.44, 14.671], [-10.403, 2.439, 14.657], [-17.122, 2.438, 14.591], [-22.39, 3.66, 16.273], [-19.726, 3.634, 16.252], [-17.259, 3.682, 16.497], [-14.765, 3.655, 16.368], [-12.029, 3.687, 16.026], [-9.326, 3.664, 16.361], [-6.831, 3.633, 16.493], [-25.046, 3.691, 16.256], [-22.388, 6.098, 16.273], [-19.719, 6.13, 16.237], [-17.256, 6.069, 16.498], [-14.765, 6.101, 16.37], [-12.081, 6.123, 16.023], [-9.327, 6.093, 16.359], [-6.829, 6.121, 16.492], [-25.041, 6.068, 16.265], [-23.672, 4.878, 18.104], [-21.102, 4.879, 18.113], [-18.582, 4.879, 18.181], [-15.915, 4.878, 18.22], [-13.286, 4.884, 18.071], [-10.778, 4.884, 18.048], [-8.184, 4.878, 18.217], [-5.535, 4.879, 18.186], [-23.668, 2.441, 18.118], [-21.097, 2.441, 18.098], [-18.561, 2.441, 18.184], [-15.91, 2.441, 18.221], [-13.313, 2.448, 18.052], [-10.805, 2.446, 18.067], [-8.178, 2.441, 18.216], [-5.514, 2.442, 18.183], [-22.386, 3.66, 19.96], [-19.801, 3.66, 19.96], [-17.216, 3.66, 19.96], [-14.632, 3.66, 19.96], [-12.047, 3.66, 19.96], [-9.462, 3.66, 19.96], [-6.877, 3.66, 19.96], [-24.971, 3.66, 19.96], [-22.386, 6.097, 19.96], [-19.801, 6.097, 19.96], [-17.216, 6.097, 19.96], [-14.632, 6.097, 19.96], [-12.047, 6.097, 19.96], [-9.462, 6.097, 19.96], [-6.877, 6.097, 19.96], [-24.971, 6.097, 19.96], [-23.679, 4.879, 21.74], [-21.094, 4.879, 21.74], [-18.509, 4.879, 21.74], [-15.924, 4.879, 21.74], [-13.339, 4.879, 21.74], [-10.754, 4.879, 21.74], [-8.169, 4.879, 21.74], [-5.584, 4.879, 21.74], [-23.679, 2.442, 21.74], [-21.094, 2.442, 21.74], [-18.509, 2.442, 21.74], [-15.924, 2.442, 21.74], [-13.339, 2.442, 21.74], [-10.754, 2.442, 21.74], [-8.169, 2.442, 21.74], [-5.584, 2.442, 21.74]]}, "structure_relaxed_by_DFT": {"cell_angstrom": [[0.0, 4.874, 0.0], [-20.679, 0.0, 0.0], [0.0, 0.0, 27.24]], "elements": ["Mo", "Mo", "Mo", "Mo", "Mo", "Mo", "Mo", "Mo", "Mo", "Mo", "Mo", "Mo", "Mo", "Mo", "Mo", "Mo", "Mo", "Mo", "Si", "Si", "Si", "Si", "Si", "Si", "Mo", "Mo", "Mo", "Mo", "Mo", "Mo", "Mo", "Mo", "Mo", "Mo", "Mo", "Mo", "Mo", "Mo", "Mo", "Mo", "Mo", "Mo", "Si", "Si", "Si", "Si", "Si", "Si", "Mo", "Mo", "Mo", "Mo", "Mo", "Mo", "Mo", "Mo", "Mo", "Mo", "Mo", "Mo", "Mo", "Mo", "Mo", "Mo", "Mo", "Mo", "Si", "Si", "Si", "Si", "Si", "Si", "Cu", "Cu", "Cu", "Cu", "Cu", "Cu", "Cu", "Cu", "Cu", "Cu", "Cu", "Cu", "Cu", "Cu", "Cu", "Cu", "Cu", "Cu", "Cu", "Cu", "Cu", "Cu", "Cu", "Cu", "Cu", "Cu", "Cu", "Cu", "Cu", "Cu", "Cu", "Cu", "Cu", "Cu", "Cu", "Cu", "Cu", "Cu", "Cu", "Cu", "Cu", "Cu", "Cu", "Cu", "Cu", "Cu", "Cu", "Cu", "Cu", "Cu", "Cu", "Cu", "Cu", "Cu", "Cu", "Cu", "Cu", "Cu", "Cu", "Cu", "Cu", "Cu", "Cu", "Cu"], "positions_angstrom": [[-2.799, 2.409, 5.5], [-9.692, 2.409, 5.5], [-16.585, 2.409, 5.5], [-0.647, 0.02, 5.501], [-7.54, 0.02, 5.501], [-14.433, 0.02, 5.501], [-5.171, 1.219, 6.388], [-12.064, 1.219, 6.388], [-18.957, 1.219, 6.388], [-5.169, 3.656, 6.397], [-12.062, 3.656, 6.397], [-18.955, 3.656, 6.397], [-0.917, 2.439, 6.957], [-7.81, 2.439, 6.957], [-14.703, 2.439, 6.957], [-2.529, 4.873, 6.958], [-9.422, 4.873, 6.958], [-16.315, 4.873, 6.958], [-0.007, 0.001, 8.002], [-6.9, 0.001, 8.002], [-13.793, 0.001, 8.002], [-3.439, 2.436, 8.001], [-10.332, 2.436, 8.001], [-17.225, 2.436, 8.001], [-6.081, 2.437, 8.815], [-12.974, 2.437, 8.815], [-19.867, 2.437, 8.815], [-4.259, 4.874, 8.815], [-11.152, 4.874, 8.815], [-18.045, 4.874, 8.815], [-1.723, 1.218, 9.665], [-8.616, 1.218, 9.665], [-15.509, 1.218, 9.665], [-1.723, 3.656, 9.665], [-8.616, 3.656, 9.665], [-15.509, 3.656, 9.665], [-4.329, 2.437, 10.543], [-11.211, 2.438, 10.521], [-18.107, 2.437, 10.551], [-6.018, 0.001, 10.553], [-12.915, 0.002, 10.522], [-19.799, 0.001, 10.54], [-3.44, 4.876, 11.408], [-10.327, 4.876, 11.372], [-17.212, 4.876, 11.428], [-6.915, 2.439, 11.43], [-13.8, 2.439, 11.372], [-20.687, 2.438, 11.402], [-2.517, 2.44, 12.253], [-9.415, 2.44, 12.264], [-16.276, 2.44, 12.254], [-0.93, 4.876, 12.252], [-7.85, 4.876, 12.253], [-14.713, 4.877, 12.265], [-5.178, 1.233, 13.113], [-12.064, 1.222, 13.018], [-18.95, 1.207, 13.106], [-5.178, 3.644, 13.113], [-12.063, 3.658, 13.018], [-18.95, 3.671, 13.106], [-0.671, 2.439, 14.033], [-7.706, 2.44, 14.125], [-14.404, 2.439, 13.992], [-2.771, 0.003, 14.038], [-9.727, 0.002, 13.99], [-16.42, 0.003, 14.125], [-0.19, 0.002, 14.643], [-7.019, 0.002, 14.578], [-13.733, 0.003, 14.626], [-3.249, 2.44, 14.643], [-10.388, 2.44, 14.629], [-17.127, 2.44, 14.576], [-22.39, 3.659, 16.242], [-19.729, 3.629, 16.206], [-17.254, 3.684, 16.474], [-14.77, 3.654, 16.326], [-12.082, 3.62, 15.997], [-9.328, 3.663, 16.319], [-6.836, 3.634, 16.471], [-25.041, 3.688, 16.222], [-22.389, 6.096, 16.242], [-19.728, 6.123, 16.209], [-17.251, 6.072, 16.475], [-14.762, 6.101, 16.327], [-12.024, 6.055, 15.999], [-9.32, 6.091, 16.318], [-6.832, 6.122, 16.47], [-25.039, 6.067, 16.222], [-23.67, 4.878, 18.054], [-21.095, 4.878, 18.075], [-18.586, 4.878, 18.135], [-15.908, 4.879, 18.176], [-13.288, 4.874, 18.034], [-10.78, 4.873, 17.989], [-8.19, 4.878, 18.181], [-5.534, 4.878, 18.143], [-23.674, 2.442, 18.08], [-21.099, 2.441, 18.048], [-18.562, 2.441, 18.14], [-15.902, 2.442, 18.185], [-13.311, 2.436, 17.994], [-10.803, 2.437, 18.03], [-8.186, 2.442, 18.172], [-5.509, 2.441, 18.138], [-22.386, 3.661, 19.9], [-19.801, 3.661, 19.9], [-17.216, 3.661, 19.9], [-14.631, 3.661, 19.9], [-12.046, 3.661, 19.9], [-9.461, 3.661, 19.9], [-6.876, 3.661, 19.9], [-24.97, 3.661, 19.9], [-22.386, 6.098, 19.9], [-19.801, 6.098, 19.9], [-17.216, 6.098, 19.9], [-14.631, 6.098, 19.9], [-12.046, 6.098, 19.9], [-9.461, 6.098, 19.9], [-6.876, 6.098, 19.9], [-24.97, 6.098, 19.9], [-23.678, 4.879, 21.68], [-21.093, 4.879, 21.68], [-18.508, 4.879, 21.68], [-15.923, 4.879, 21.68], [-13.338, 4.879, 21.68], [-10.754, 4.879, 21.68], [-8.169, 4.879, 21.68], [-5.584, 4.879, 21.68], [-23.678, 2.442, 21.68], [-21.093, 2.442, 21.68], [-18.508, 2.442, 21.68], [-15.923, 2.442, 21.68], [-13.338, 2.442, 21.68], [-10.754, 2.442, 21.68], [-8.169, 2.442, 21.68], [-5.584, 2.442, 21.68]]}, "run_times": ["search of a film's placings with PET-MAD (136 atoms): 76 s on 16 vCPUs (AMD EPYC).", "r²SCAN+rVV10 relaxation of a slab, 5 runs (64 to 136 atoms): 105 to 939 s each on 16 vCPUs (Intel Xeon)."]}